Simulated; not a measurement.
{"formula": "BaYBr4", "space_group": "C2/c", "property": "relaxed structure and formation energy", "method": {"name": "r²SCAN+rVV10", "program": "dft"}, "notes": ["A learned potential took the relaxation's first steps, and DFT finished it. No distortion of lower symmetry was looked for, except any that an order of spins or orbitals brings, so the crystal may be unstable against one.", "The hull is built from a list of measured and predicted phases of these elements, in the same method. Most of those were relaxed by a learned potential and then loosely by DFT, which in a few left the potential's cell as it was.", "In our tests the cohesive energies of 22 transition metals missed by 0.4 eV per atom on average, and a compound carries its elements' errors in proportion.", "A label such as Br1 counts that element's sites, in the structure's order.", "The formation energy is relative to bcc Ba, hcp Y (ferromagnetic in r²SCAN+rVV10, unlike the real metal; the moments lower that metal by about 40 meV per Y atom) and solid Br₂.", "Our list of phases has no other structure of this formula, so none was compared."], "caution": "Some of these results are doubtful; see the notes after them.", "values": {"formation_energy_eV_per_atom": -2.195, "energy_above_hull_meV_per_atom": 54, "cohesive_energy_eV_per_atom": 4.28, "band_gap_eV": 0.0, "states_at_fermi_level_per_eV_per_atom": 0.07, "unenhanced_sommerfeld_coefficient_mJ_per_K2_per_mol_of_atoms": 0.16, "density_g_per_cm3": 4.84, "volume_Å3_per_atom": 31.24, "magnetic_order": "none", "dimensions_of_bonding": 3, "is_polar": false, "nearest_neighbours_Å": {"Y–Br": 3.01, "Ba–Br": 3.28}, "neighbours": {"Ba": "8 Br (4 at 3.28, 2 at 3.30 and 2 at 3.35 Å)", "Y": "8 Br (2 at 3.01, 4 at 3.02 and 2 at 3.03 Å) and 2 Y at 3.33 Å [YBr₈ square antiprism]", "Br1": "2 Y at 3.02 and 3.03 Å and 2 Ba at 3.28 and 3.30 Å", "Br2": "2 Y at 3.01 and 3.02 Å and 2 Ba at 3.28 and 3.35 Å"}, "lowest_mixture_of_other_formulas": [{"formula": "BaBr2", "space_group": "Pnma", "share_of_atoms": 0.5, "formation_energy_eV_per_atom": -2.556, "structure_is_from": "the Materials Project"}, {"formula": "YBr2", "space_group": "P6_3/mmc", "share_of_atoms": 0.5, "formation_energy_eV_per_atom": -1.941, "structure_is_by_analogy": true}], "energy_above_that_mixture_meV_per_atom": 54}, "structure": {"cell": {"a": 9.432, "b": 13.857, "c": 6.652, "beta": 120.41}, "sites": [["Ba", "4e", 0, 0.1362, 0.25], ["Y", "4e", 0, 0.4985, 0.25], ["Br", "8f", 0.112, 0.3298, 0.5837], ["Br", "8f", 0.2113, 0.0647, 0.7938]], "relaxed_in": "r²SCAN+rVV10", "before_relaxation": {"source": "a calculated one from the Alexandria database", "space_group": "C2/c", "cell": {"a": 9.613, "b": 14.174, "c": 6.785, "beta": 121.19}, "sites": [["Ba", "4e", 0, 0.1372, 0.25], ["Y", "4e", 0, 0.4984, 0.25], ["Br", "8f", 0.1111, 0.332, 0.5811], ["Br", "8f", 0.2128, 0.0618, 0.79]]}}, "notes_on_the_results": {"notes": ["The states at the Fermi level are averaged over about 0.1 eV. Its bands overlap so little that this average may be what gives it most of them, so they and the Sommerfeld coefficient are only rough.", "Through its 8 Br, Ba shares faces with 2 Y, edges with 4 Ba and 3 Y, and corners with 4 Y. Through its 8 Br, Y shares faces with 2 Ba and 2 Y, edges with 3 Ba, and corners with 4 Ba.", "No lower state came from starting with parallel spins. The first, coarse run had moments, which died in the relaxation.", "It has no gap, as the valence and conduction bands overlap, by at least 0.17 eV.", "Its bands, in r²SCAN+rVV10, touch or overlap only slightly, and that functional can close a real gap."], "on_the_method": {"known_error": "On compounds with a large volume per atom in our tests, it missed measured formation enthalpies by 0.06 eV per atom and volumes by 1.7% on average. Its competing phases and elements may have used any of our builds. Put on one zero, their energies agreed within 0.13 meV per atom in nine of ten, but about one magnetic run in fifty ended in another state."}}, "run_times": {"relaxation_and_ground_state": ["The learned potential PET-MAD, first guess at the structure, which DFT may not use (12 atoms): 17 s on 4 vCPUs (AMD EPYC).", "r²SCAN+rVV10 single point, 2 runs (12 atoms): 4 s (60 k-points, light settings) and 7 s (36 k-points, spin-polarised) on 4 vCPUs (AMD EPYC).", "r²SCAN+rVV10 single point, 4 runs (12 atoms): from 4 s (60 k-points, spin-polarised, light settings) to 17 s (240 k-points) on 16 vCPUs, summing to 33 s.", "r²SCAN+rVV10 relaxation, 2 runs (12 atoms, 105 k-points, spin-polarised, 5 steps): 14 to 17 s each on 16 vCPUs (AMD EPYC).", "r²SCAN+rVV10 single point with band energies, 3 runs (12 atoms, 120 k-points): from 5 s (bands at 20 k-points) to 11 s (bands at 188 k-points) on 16 vCPUs, summing to 24 s.", "Together these used 25 vCPU-minutes."]}}